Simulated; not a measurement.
{"formula": "Ca4AsNTe", "space_group": "Cmcm", "property": "Bader charges", "method": {"name": "r²SCAN+rVV10, with Bader's analysis of the density", "program": "our DFT code", "known_error": "In our tests on over 100 crystals, our DFT code's and VASP's mean charges of an element differed by 0.01 e in the median, and by about 0.3 e at most, in perchlorates, where our DFT code's match a calculation with all the electrons."}, "notes": ["Sites are numbered by element in the order of the structure's list, and are given only where an element's atoms differ by 0.05 e or more.", "A Bader charge is not an oxidation state: in a salt it's usually smaller, and in an alloy it also counts how the atoms share the space.", "Our own script averages the atoms' charges, and gives any maximum of the density on a bond between two like atoms of a non-metal or metalloid to those atoms.", "The values leave out spin–orbit coupling.", "The remaining notes are on the crystal's structure and ground state.", "Without spin–orbit coupling, a narrow gap in r²SCAN+rVV10 of a compound of Sb, Te, Hg or Tl can be too wide as well as too narrow."], "structure": {"cell": {"a": 6.635, "b": 15.467, "c": 6.642}, "sites": [["Ca", "4c", 0, 0.0831, 0.25], ["Ca", "4c", 0, 0.4031, 0.25], ["Ca", "8d", 0.25, 0.25, 0], ["As", "4c", 0, 0.8872, 0.25], ["N", "4c", 0, 0.2505, 0.25], ["Te", "4c", 0, 0.6042, 0.25]], "relaxed_in": "r²SCAN+rVV10", "starting_structure": "a calculated one from the Alexandria database"}, "values": {"mean_charges_e": {"Ca": 1.41, "As": -2.09, "N": -2.02, "Te": -1.55}, "charges_of_unlike_sites_e": {"Ca1": 1.46, "Ca2": 1.43, "Ca3": 1.38}, "mean_basin_volumes_Å3": {"Ca": 14.2, "As": 47.0, "N": 18.4, "Te": 48.2}}, "ground_state": {"method": "r²SCAN+rVV10", "program": "our DFT code", "energy_above_hull_meV_per_atom": 8, "magnetic_order": "none"}, "run_times": {"this_property": ["Our DFT code, r²SCAN+rVV10 single point with Bader charges (14 atoms, 120 k-points): 38 s on 4 vCPUs (AMD EPYC)."]}}